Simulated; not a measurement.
{"formula": "Rb2U3O8(TeO3)2", "space_group": "P-1", "property": "refractive index and optical absorption", "method": {"name": "r²SCAN by independent particles, moved to HSE06's gap, without excitons, local fields, phonons or spin–orbit coupling", "program": "dft", "known_error": "In our tests on 54 crystals with direct gaps over 1.2 eV, it missed the refractive index measured below the gap by 3% on average, while Abbe numbers were about a quarter too high, and absorption near the edge was often only half the measured."}, "notes": ["The onsets share the error of HSE06's gap.", "The remaining notes are on the crystal's structure and ground state.", "Where empty 5f levels set the gap, that in r²SCAN can be far narrower than a hybrid functional's, and we haven't tested it against measurement.", "With spin–orbit coupling a gap in r²SCAN is usually too narrow, so it needn't be nearer the real one than the gap without."], "caution": "Some of these results are doubtful; see the notes after them.", "values": {"refractive_index_at_long_wavelengths": 1.87, "electronic_permittivity": 3.49, "refractive_index_at_589_nm": 1.91, "refractive_index_at_589_nm_by_polarisation": {"at 9° from c": 1.85, "at 47° from b": 1.92, "at 35° from a": 1.96}, "birefringence_at_long_wavelengths": 0.103, "birefringence_at_589_nm": 0.112, "abbe_number": 27, "onset_of_direct_absorption_at_1_per_μm_eV": 4.15, "onset_above_band_gap_eV": 0.25, "onset_of_direct_absorption_at_10_per_μm_eV": 4.59, "direct_absorption_at_589_nm_per_μm": 0, "efficiency_of_an_ideal_solar_cell_0.5_μm_thick_by_direct_absorption_percent": 0.0}, "structure": {"cell": {"a": 7.016, "b": 7.211, "c": 8.219, "alpha": 106.64, "beta": 101.5, "gamma": 98.88}, "sites": [["Rb", "2i", 0.2971, 0.6139, 0.1681], ["U", "1a", 0, 0, 0], ["U", "2i", 0.3971, 0.8287, 0.765], ["Te", "2i", 0.1594, 0.3197, 0.4814], ["O", "2i", 0.0354, 0.7928, 0.7356], ["O", "2i", 0.0374, 0.2162, 0.9277], ["O", "2i", 0.1948, 0.5859, 0.4888], ["O", "2i", 0.3193, 0.9903, 0.0261], ["O", "2i", 0.3613, 0.2605, 0.3714], ["O", "2i", 0.3821, 0.0316, 0.6783], ["O", "2i", 0.395, 0.6108, 0.8372]], "relaxed_in": "r²SCAN", "starting_structure": "a measured one from the Crystallography Open Database"}, "ground_state": {"method": "r²SCAN", "program": "dft", "energy_above_hull_meV_per_atom": 0, "magnetic_order": "none"}, "notes_on_the_results": {"notes": ["Every transition is moved up by 1.74 eV, which makes the least direct gap 4.00 eV, as in HSE06. The band gap in HSE06 is 3.90 eV, and without phonons nothing is absorbed between the two.", "The transition across r²SCAN's least direct gap, at Γ, is forbidden or nearly so: its Kane energy 2|p|²/m is under 0.01 eV. No transition at that point up to 3.0 eV higher has a mean Kane energy of 1 eV.", "Some polarisation reaches 1 per μm at 4.11 eV, and at 4.80 eV all of them do, a spread of 0.70 eV. The first polarisation lies at 9° from a and the last at 23° from b, 89° apart.", "Up to 11 eV, the mean ε₂, smoothed, has peaks of 2.4 at 4.9 eV, 2.9 at 7.8 eV and 3.3 at 9.1 eV.", "Local fields, which are strong in a molecule or a molecular ion, would lower the index most along its bonds, and can halve the birefringence. With an empty 5f shell, the real absorption can begin far under HSE06's gap. UO₃'s begins about 1 eV under it (Wei et al., Chem. Sci. 16, 6744, 2025), and uranyl salts absorb from 2.5 eV (Skrodzki et al., Sci. Rep. 8, 11629, 2018), though our HSE06 gives UO₂F₂ a gap of 5.0 eV. If p, d or f levels of uranium and Te form a band edge, spin–orbit coupling mixes them, which can brighten a weak or forbidden transition, though not one that parity forbids, and can shrink the spread between polarisations. r²SCAN misplaces the f levels of uranium, so the transitions from or to them are unreliable.", "Spin–orbit coupling, which is left out, narrows the least direct gap by 0.35 eV, and may move the onsets by as much.", "A uranyl group also absorbs light from about 2.5 eV (Skrodzki et al., 2018, Sci. Rep. 8, 11629), by an excitation within the group, which a band gap leaves out."]}, "run_times": {"this_property": ["HSE06 single point with band energies (21 atoms, 36 k-points, bands at 6 k-points): 3.7 min on 32 vCPUs (AMD EPYC).", "r²SCAN single point with independent-particle optics, 2 runs (21 atoms, 48 k-points): 15 s (1 k-point for the optics, 69 empty bands) and 4.3 min (112 empty bands) on 16 vCPUs (AMD EPYC).", "Together these used 3.2 vCPU-hours."]}}